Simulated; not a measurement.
{"formula": "CrGeSe3", "space_group": "P2_1/m", "property": "altermagnetism and spin splitting", "method": {"name": "r²SCAN+rVV10", "program": "dft", "known_error": "Its classing of a given order agreed with a second analysis for all 137 antiferromagnets in our tests, so it is as sure as the calculated order and structure."}, "notes": ["In the calculated order, spins are opposed in all of the Cr–Cr pairs at 3.65 Å and in none at 3.68 Å. The real crystal's pattern can be another.", "The remaining notes are on the crystal's structure and ground state.", "A non-collinear magnetic order, of which none was calculated, may be lower.", "r²SCAN+rVV10 can choose the wrong magnetic order, or give one to a crystal that really has none."], "caution": "The crystal's structure or ground state is in some doubt; see the notes after the results.", "structure": {"cell": {"a": 6.459, "b": 3.677, "c": 9.158, "beta": 88.84}, "sites": [["Cr", "2e", 0.0762, 0.25, 0.3354], ["Ge", "2e", 0.4308, 0.25, 0.7025], ["Se", "2e", 0.0797, 0.25, 0.8146], ["Se", "2e", 0.3914, 0.25, 0.166], ["Se", "2e", 0.7608, 0.25, 0.5105]], "relaxed_in": "r²SCAN+rVV10", "starting_structure": "a calculated one from the Alexandria database"}, "values": {"is_altermagnet": false, "largest_spin_moment_within_a_sphere_μB": 2.88}, "ground_state": {"method": "r²SCAN+rVV10", "program": "dft", "energy_above_hull_meV_per_atom": 47, "magnetic_order": "antiferromagnetic"}, "notes_on_the_results": {"notes": ["It isn't an altermagnet, since a translation takes one spin's atoms to the other's, which makes the two spins' bands the same at every k-point. None of the orders that were searched is one.", "The remaining notes are on the crystal's structure and ground state.", "The crystal lies 47 meV per atom above another structure of this formula, one built by analogy with a form of CrGeTe₃, in space group R-3.", "Against the structure on which the magnetic orders were first compared, the lowest one's relaxation strains the crystal by up to 1.7% and shifts atoms by up to 0.09 Å.", "Calculated moments can open a gap as narrow as this crystal's in one that is really a metal, as r²SCAN's do in TaSe₂, though a real gap may also be wider."]}}